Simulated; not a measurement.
{"formula": "Y2MnC4", "space_group": "P-1", "property": "plasma frequency and Fermi velocity", "method": {"name": "r²SCAN", "program": "The DFT code and BoltzTraP2 26.3.1", "known_error": "In our tests on 28 metals, its plasma frequencies missed the measured ones by 13% in the median and were mostly too high, most of all in the magnets Fe and FeSn, at 1.7 and 2.6 times the measured."}, "notes": ["BoltzTraP2 interpolated the bands from 2354 irreducible k-points. The sums over the Fermi surface are at 300 K, without spin–orbit coupling. The plasma frequency is Drude's, unscreened. All electrons are taken to have one mean free path λ, which isn't calculated. Correlations that make electrons heavier are left out.", "These are the figures of the magnetic order that is given, and can change much with that order.", "The remaining notes are on the crystal's structure and ground state.", "r²SCAN can give a metal moments that are too large, or that the real one lacks, and can choose the wrong order."], "structure": {"cell": {"a": 5.108, "b": 6.597, "c": 6.625, "alpha": 70.46, "beta": 67.48, "gamma": 67.85}, "sites": [["Y", "2i", 0.1461, 0.2008, 0.0107], ["Y", "2i", 0.3505, 0.4894, 0.3006], ["Mn", "2i", 0.2482, 0.0041, 0.5009], ["C", "2i", 0.0532, 0.7436, 0.5945], ["C", "2i", 0.1311, 0.5298, 0.714], ["C", "2i", 0.3719, 0.781, 0.9722], ["C", "2i", 0.4129, 0.9071, 0.7598]], "relaxed_in": "r²SCAN", "starting_structure": "a calculated one from the Materials Project"}, "values": {"plasma_frequency_eV": 2.03, "rms_fermi_velocity_1e5_m_per_s": 2.86, "resistivity_times_mean_free_path_1e-16_ohm_m2": 36.1, "lowest_plasma_frequency_eV": 1.65, "highest_plasma_frequency_eV": 2.45, "resistivity_times_mean_free_path_along_best_axis_1e-16_ohm_m2": 27.0, "resistivity_times_mean_free_path_along_worst_axis_1e-16_ohm_m2": 50.2}, "ground_state": {"method": "r²SCAN", "program": "dft", "energy_above_hull_meV_per_atom": 23, "magnetic_order": "antiferromagnetic"}, "notes_on_the_results": {"notes": ["The plasma frequency is 2.45 eV at 2° from [01−1], 1.91 at 2° from [1−1−1] and 1.65 at 3° from a, with a root mean square of 2.03. On their own k-mesh, these sums have 0.26 states per eV and atom at the Fermi level.", "The resistivity times λ is 27.0 × 10⁻¹⁶ Ω m² at 4° from [01−1], 38.4 at 2° from [1−1−1] and 50.2 at 3° from a, with a harmonic mean of 36.1.", "The remaining notes are on the crystal's structure and ground state.", "The crystal's relaxation began in space group Ibam with 14 atoms in the primitive cell, and didn't keep that symmetry."]}, "run_times": {"this_property": ["r²SCAN single point with band energies, 11 runs (28 atoms, 280 k-points, spin-polarised): from 97 s (bands at 320 k-points) to 3.0 min (bands at 589 k-points) on 16 vCPUs (AMD EPYC), summing to 26 min.", "BoltzTraP2, band interpolation and Boltzmann transport, 4 runs (28 atoms, 12 bands): from 4 s (123 irreducible k-points) to 34 s (2,354 irreducible k-points) on 4 vCPUs (AMD EPYC), summing to 50 s.", "Together these used 6.9 vCPU-hours."]}}